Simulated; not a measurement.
{"formula": "KCuS", "space_group": "Pnma", "property": "point defect", "of": {"defect": "interstitial Cu"}, "method": {"name": "HSE06 supercell at one k-point, with the atoms held where r²SCAN+rVV10 left them after a search in PBEsol, and corrected for its size", "program": "VASP 6.6.1, with our DFT code for the band gap and the permittivities, and pydefect 0.10.1 for the correction"}, "notes": ["Charges from +3 to −1 were calculated, in a supercell of 48 atoms whose images lie 12.1 Å apart. There, at one mean-value k-point, away from Γ, VASP relaxed ten defect structures with PBEsol, and then, with r²SCAN+rVV10, the best at each charge that the defect held. A relaxation stops, often at its first step in the second functional, once it is predicted to gain under 4 meV more in the first or 8 meV in the second, and that gain is counted. One that runs out of steps may have up to 50 meV left. The size correction (after Kumagai and Oba) uses a static permittivity of 5.1 to 6.7 by axis.", "Where Cu has a partly filled d or f shell, its levels are less sure, since its structures and spins come from semilocal functionals, and a hybrid too can misplace such a shell.", "Each charge's spin was chosen at a k-point that splits degenerate levels, and in PBEsol unless another came close there, so a higher one may be the true one. Only its likeliest places were calculated, so a lower one may have been missed. Only the nearest neighbours are listed, so longer bonds may be left out.", "The remaining notes are on the crystal's structure and ground state.", "A real form can lie above another if it is made at high pressure or temperature. DFT can also misrank two forms, as r²SCAN puts rutile above anatase, and hcp Co above bcc.", "r²SCAN+rVV10 puts Cu's and Ag's filled d levels too high, so such a compound's gap is typically 0.6 to 1.1 eV too narrow, and can close."], "caution": "Some of these results are doubtful; see the notes after them.", "values": {"host_band_gap_eV": 2.94, "stable_charges": [1, 0, -1], "transition_levels": [{"charges": "+1/0", "above_valence_band_eV": 2.34, "below_conduction_band_eV": 0.6}, {"charges": "0/-1", "above_valence_band_eV": 2.57, "below_conduction_band_eV": 0.37}]}, "structure": {"cell": {"a": 10.629, "b": 5.224, "c": 6.179}, "sites": [["K", "4c", 0.1556, 0.25, 0.4791], ["Cu", "4a", 0, 0, 0], ["S", "4c", 0.4114, 0.25, 0.7278]], "relaxed_in": "r²SCAN+rVV10", "starting_structure": "a calculated one from the Materials Project"}, "ground_state": {"method": "r²SCAN+rVV10", "program": "our DFT code", "energy_above_hull_meV_per_atom": 24, "magnetic_order": "none"}, "notes_on_the_results": {"notes": ["VASP then ran HSE06 on three of the defect's structures and on the perfect cell, with the atoms held. Those are the states that were stable in r²SCAN or might become so, with any other spin that lay lowest in PBEsol but that neither of the two could hold, and the hybrid hasn't tested any other charge. The valence-band top is the perfect cell's highest level, moved by r²SCAN's step from its k-point to the true top, and the gap of 2.9 eV is HSE06's by our DFT code.", "As the Fermi level rises through the gap, the defect's charge goes from +1 to 0, then −1. (+1/0) lies 2.34 eV above the valence-band top and 0.60 eV below the conduction-band bottom. (0/−1) lies 2.57 eV above the valence-band top and 0.37 eV below the conduction-band bottom.", "Counting from the valence-band top, the study from r²SCAN+rVV10's energies, in the same gap, has (+1/0) at 2.11 eV; (0/−1) at 2.40 eV.", "At a charge of +1, it has 2 S at 2.14 Å, and one K atom has moved 1.4 Å away from it. At a charge of 0, with one unpaired electron and 57% of the atoms' spin on three Cu, it has 1 S at 2.20 Å and 2 Cu at 2.44 Å. At a charge of −1, it has 1 S at 2.27 Å and 2 Cu at 2.45 Å.", "The charge 0 is stable by only 0.11 eV, which is within this method's error, so it may not be stable at all. HSE06 often makes so wide a gap too narrow, by a few tenths of an eV or, in the widest, by over 2 eV, so levels may lie further from one edge or both than is given, and one just inside the true gap may be missed.", "The remaining notes are on the crystal's structure and ground state.", "Another structure of this formula, one from Alexandria in space group Cmcm, lies 12 meV per atom below the crystal."], "on_the_method": {"known_error": "This sort of defect wasn't checked systematically, but donors' levels deeper than 0.1 eV were 0.3 eV from measured ones on average, and anion vacancies' 0.5 eV."}}, "run_times": {"this_property": ["Our DFT code, r²SCAN single point, 2 runs (12 atoms): 11 s (36 k-points) and 14 s (108 k-points) on 4 vCPUs (AMD EPYC).", "Our DFT code, r²SCAN single point with band energies (12 atoms, 36 k-points, bands at 67 k-points): 7 s on 16 vCPUs (AMD EPYC).", "Our DFT code, r²SCAN single point with band energies (12 atoms, 36 k-points, bands at 15 k-points): 12 s on 4 vCPUs (AMD EPYC).", "Our DFT code, HSE06 single point with band energies (12 atoms, 32 k-points, bands at 1 k-point): 89 s on 16 vCPUs (AMD EPYC).", "Our DFT code, r²SCAN single point with band energies (12 atoms, 64 k-points, bands at 4 k-points): 13 s on 4 vCPUs (AMD EPYC).", "Our DFT code, r²SCAN DFPT Γ-point phonons, permittivity and Born charges with their ground state (12 atoms, 48 k-points, further k-points of its own for the field's response): 76 s on 16 vCPUs (AMD EPYC).", "pydefect, finite-size charge corrections, 12 runs: 2 to 3 s each on 4 vCPUs, summing to 27 s.", "Its runs, timed or not, include those on the perfect crystal, and the semilocal search for the defect's structures."]}}